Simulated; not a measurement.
{"title": "On LaCl₃(10-10), one La atom takes 2 PMe₃", "sort": "ligand addition", "process": "A model of a step in thermal atomic layer etching. Materials and reagents are varied systematically, so this pair needn't be a known or workable etch.", "surface": "LaCl₃(10-10). The reacting atom is one of the top La atoms, chosen for its low coordination. It starts with 8 Cl as neighbours, of which no Cl is terminal.", "notation": "Each energy is that of its equation's right side less the left, so it's negative where energy is released. What isn't in square brackets is a gas. PMe₃ is trimethylphosphine.", "series": [{"series": "On chlorides, heavier halides and chlorinated surfaces, a metal atom takes 2 PMe₃", "what_changes": "the surface", "here": "LaCl₃(10-10)"}, {"series": "On LaCl₃(10-10), one La atom takes 2 of a neutral base", "what_changes": "the ligand", "here": "PMe₃"}, {"series": "On LaCl₃(10-10), one La atom takes one PMe₃ after another", "what_changes": "their number", "here": 2}], "method": {"slab": "The slab was cut from the crystal, at r²SCAN+rVV10's lattice, as a stoichiometric and nonpolar one whose ending the learned potential PET-MAD chose. Both its sides were relaxed in r²SCAN+rVV10 before its lowest atoms were held. For this record DFT relaxed all but the 24 held atoms of the slab's 96 (La₂₄Cl₇₂), in a periodic cell of 14.92 by 15.09 Å at 60° (1.96 nm²) that is 32.5 Å high.", "dft": "Plane-wave PAW DFT in our DFT code, with a cutoff of 570 eV (around which the plane waves fade out), the Γ point alone, Gaussian smearing of 0.02 eV and a dipole correction. Each gas is one molecule in a box, at the same cutoff. Structures were converged on r²SCAN+rVV10's own forces, to 0.03 eV/Å unless a doubt says otherwise, by our optimiser, in which a learned potential only chooses the next point. Each energy is then a single point with a search for lower electronic states, magnetic ones included. The values in HSE06-D3(BJ), rev-vdW-DF2, RPBE and ωB97M-V are such single points on r²SCAN+rVV10's structures, and not those methods' own minima or saddles. RPBE has no dispersion term, so can put a state that dispersion binds, as it does a large adsorbed molecule, far too high.", "search": "Each changed surface was searched with the potential PET-MAD-S 1.6, learned from r²SCAN without spin, with D3(BJ) added, in 144 to 480 relaxations from random starts, short hot dynamics, ligands placed anew and hops of anions. Only forms in which every ligand is whole and bonded to the reacting atom, and no other metal atom has moved by over 1.6 Å, were counted. Those counts include a deeper search, from new starts and with more moves of anions, for the surface with 2 PMe₃ on its La atom and the surface without its La atom and 3 Cl. The vacancy was also searched without the limit on moves, which gained 0.1 eV at most. More starts were then made from these states' forms and their relatives' (with other ligands, or more or fewer, on this slab or a like one), and most were first relaxed and ranked with a second learned potential. Such a start led DFT to the given form of [the surface with 2 PMe₃ on its La atom]. This record's counts and times leave out that ranking, and the starts that weren't kept. Molecules' shapes and spins were searched with the learned potential OrbMol-v2. DFT relaxed the lowest one or few of each, and its own lowest is given. A lower form may exist.", "crystal": "The bulk crystal is LaCl₃ in the space group P6_3/m, relaxed in r²SCAN+rVV10, with a 4×4×5 mesh of k-points."}, "known_errors": ["This sort of step hasn't been checked against measurements on surfaces.", "A search with twice the effort and another seed led DFT to a form of one of the changed surfaces over 0.1 eV lower in 11 of 46 repeated cases (by up to 1.33 eV). Those repeats were made without any deeper search. On halides, slabs with 1.5 to 2.1 times the atoms changed 12 cases' energies by 0.076 eV on average (2.1% of their mean size), and by at most 0.22. VASP, on the same structures and where it found the same total moments, changed 26 cases' energies by 0.035 eV on average (1.3% of their mean size), and by at most 0.18. A finer k-mesh changed 24 cases' energies by 0.007 eV on average (0.2% of their mean size), and by at most 0.08.", "With two or more ligands on the atom, one search alone can miss a far lower form. ", "Molecules and crystals passed our check of the changes between like cases, against measured or tabulated enthalpies, which include the vibrations that these energies lack. r²SCAN+rVV10's mean errors, with their shares of the enthalpies' mean size, were 0.17 eV (5%) for 19 sublimations of halides, 0.10 eV (9%) for 13 gaseous dimers and adducts, 0.31 eV (33%) for 9 gas reactions that each exchange two to four F for Cl (half of it from InF₃ alone) and 0.33 eV (35%) for 4 reactions that form gaseous acetylacetonates. In the first two groups its values mostly lie above the enthalpies. On r²SCAN+rVV10's structures the four shares were 4, 8, 50 and 52% in HSE06-D3(BJ); 11, 10, 39 and 46% in rev-vdW-DF2; 43, 42, 41 and 53% in RPBE; 4, 5, 35 and 24% in ωB97M-V.", "Energies are electronic ones, extrapolated to no smearing, with no zero-point, thermal or entropy terms and no spin–orbit coupling. They hold for this slab and coverage, and the slab's size wasn't varied for this case.", "These are differences between minima. No barrier was calculated, nor any decomposition of the ligands, and each gas is the one written molecule, though some would condense or form larger ones."], "values": [{"quantity": "energy to take up the last ligand", "definition": "[the surface with 1 PMe₃ on its La atom] + PMe₃ → [the surface with 2 PMe₃ on its La atom]", "eV": {"r²SCAN+rVV10": -0.51, "HSE06-D3(BJ)": -0.62, "rev-vdW-DF2": -0.43, "RPBE": 0.48, "ωB97M-V": -0.58}, "agreement": "The 4 methods with dispersion agree on the sign, and span 0.19 eV, or 37% of r²SCAN+rVV10's value. RPBE, without dispersion, has the opposite sign to r²SCAN+rVV10."}, {"quantity": "energy for the atom to leave with its ligands", "definition": "[the surface with 2 PMe₃ on its La atom] → [the surface without its La atom and 3 Cl] + LaCl₃(PMe₃)₂", "eV": {"r²SCAN+rVV10": 4.5, "HSE06-D3(BJ)": 4.79, "rev-vdW-DF2": 4.06, "RPBE": 0.74, "ωB97M-V": 5.13}, "agreement": "The 4 methods with dispersion agree on the sign, and span 1.07 eV, or 24% of r²SCAN+rVV10's value. RPBE, without dispersion, has the same sign as r²SCAN+rVV10."}, {"quantity": "energy for the atom to leave as its plain halide", "definition": "[the starting surface] → [the surface without its La atom and 3 Cl] + LaCl₃", "eV": {"r²SCAN+rVV10": 4.93, "HSE06-D3(BJ)": 5.1, "rev-vdW-DF2": 4.51, "RPBE": 2.21, "ωB97M-V": 5.44}, "agreement": "The 4 methods with dispersion agree on the sign, and span 0.93 eV, or 19% of r²SCAN+rVV10's value. RPBE, without dispersion, has the same sign as r²SCAN+rVV10."}, {"quantity": "energy of the whole removal from this site", "definition": "[the starting surface] + 2 PMe₃ → [the surface without its La atom and 3 Cl] + LaCl₃(PMe₃)₂", "eV": {"r²SCAN+rVV10": 2.69, "HSE06-D3(BJ)": 2.73, "rev-vdW-DF2": 2.44, "RPBE": 0.82, "ωB97M-V": 3.21}, "agreement": "The 4 methods with dispersion agree on the sign, and span 0.77 eV, or 29% of r²SCAN+rVV10's value. RPBE, without dispersion, has the same sign as r²SCAN+rVV10."}, {"quantity": "energy of the whole removal from the bulk crystal", "definition": "[one La atom's share of the bulk crystal] + 2 PMe₃ → LaCl₃(PMe₃)₂", "eV": {"r²SCAN+rVV10": 1.25, "HSE06-D3(BJ)": 1.28, "rev-vdW-DF2": 1.12, "RPBE": 0.1, "ωB97M-V": 1.57}, "agreement": "The 4 methods with dispersion agree on the sign, and span 0.45 eV, or 36% of r²SCAN+rVV10's value. RPBE, without dispersion, has the same sign as r²SCAN+rVV10."}], "notes": ["In the search for the surface with 2 PMe₃ on its La atom, the learned potential met a form 0.72 eV below the given one, in which a ligand was no longer bonded to the reacting atom, and which DFT didn't calculate. That form was passed over, so the state may be metastable."], "states": {"about": "All of these are r²SCAN+rVV10's, unless a key names another method. An atom's number is its place in the cell, and a bonded neighbour is any atom within about 1.3 times the sum of the covalent radii. A slab's gap and edges are those of the whole thin slab at its k-points, surface states and underside included, so they aren't the material's own. Where a molecule has no bound empty level, its LUMO is a state of its box. The dipole is the whole cell's, and is positive where its positive end is on top. Numbers differ from state to state. Positions are those of the reacting atom, its ligands and their bonded neighbours, or of the atoms around a vacancy, with the vacuum along +z.", "each": [{"state": "the starting surface", "formula": "La₂₄Cl₇₂", "bonded_neighbours_Å": {"La22": "8 Cl at 2.87 to 3.00"}, "bonds_that_tie_it_to_the_surface_Å": {"La22": [2.87, 2.87, 2.89, 2.93, 2.95, 2.95, 3.0, 3.0]}, "bader_charges_e": {"La22": 2.14}, "gap_eV": {"r²SCAN+rVV10": 4.34, "HSE06-D3(BJ)": 5.71}, "band_edges_from_the_vacuum_eV": {"r²SCAN+rVV10": {"highest_filled": -8.01, "lowest_empty": -3.68}, "HSE06-D3(BJ)": {"highest_filled": -8.57, "lowest_empty": -2.87}}, "dipole_e_Å": -0.01, "positions_Å": "La22 11.19 1.09 16.20; Cl56 10.42 -1.09 14.37; Cl57 13.23 -1.09 16.48; Cl65 12.98 1.09 13.88; Cl75 10.42 3.28 14.37; Cl76 13.23 3.28 16.48; Cl77 8.31 1.09 15.90; Cl85 10.32 -1.09 17.85; Cl89 10.31 3.28 17.85"}, {"state": "the surface with 1 PMe₃ on its La atom", "formula": "La₂₄PC₃H₉Cl₇₂", "other_starts_relaxed_by_dft_lie_higher_by_eV": [0.06], "bonded_neighbours_Å": {"La22": "8 Cl at 2.93 to 3.04, P97 3.13"}, "bonds_that_tie_it_to_the_surface_Å": {"La22": [2.93, 2.93, 2.95, 2.98, 3.02, 3.02, 3.04, 3.04]}, "ligands'_bonds_to_metal_atoms_Å": ["PMe₃: P97–La22 3.13"], "rise_from_its_starting_place_Å": 0.17, "bader_charges_e": {"La22": 2.1, "P97": 1.63, "sum over the ligands": 0.14}, "gap_eV": {"r²SCAN+rVV10": 3.41, "HSE06-D3(BJ)": 4.72}, "dipole_e_Å": 0.57}, {"state": "the surface with 2 PMe₃ on its La atom", "formula": "La₂₄P₂C₆H₁₈Cl₇₂", "other_starts_relaxed_by_dft_lie_higher_by_eV": [0.67, 0.68, 0.82], "bonded_neighbours_Å": {"La22": "8 Cl at 2.92 to 3.34, P110 3.13, P97 3.48"}, "bonds_that_tie_it_to_the_surface_Å": {"La22": [2.92, 2.95, 2.98, 3.1, 3.11, 3.12, 3.13, 3.34]}, "ligands'_bonds_to_metal_atoms_Å": ["PMe₃: P97–La22 3.48", "PMe₃: P110–La22 3.13"], "rise_from_its_starting_place_Å": 0.57, "bader_charges_e": {"La22": 2.1, "P97": 1.62, "P110": 1.62, "sum over the ligands": 0.21}, "gap_eV": {"r²SCAN+rVV10": 3.21, "HSE06-D3(BJ)": 4.48}, "band_edges_from_the_vacuum_eV": {"r²SCAN+rVV10": {"highest_filled": -5.95, "lowest_empty": -2.74}, "HSE06-D3(BJ)": {"highest_filled": -6.44, "lowest_empty": -1.95}}, "dipole_e_Å": 1.02, "positions_Å": "La22 11.07 1.09 16.78; Cl56 10.40 -1.02 14.57; Cl57 13.20 -1.16 16.52; Cl65 12.95 1.09 14.02; Cl75 10.40 3.21 14.59; Cl76 13.20 3.33 16.55; Cl77 8.25 1.09 16.01; Cl85 10.38 -1.50 18.02; Cl89 10.34 3.67 18.06; P97 8.97 1.13 19.55; C98 8.35 -0.43 20.28; C99 7.38 1.94 19.16; C100 9.41 2.06 21.08; H101 7.91 -1.05 19.50; H102 7.59 -0.21 21.04; H103 9.16 -1.00 20.74; H104 7.55 2.93 18.73; H105 6.85 1.34 18.43; H106 6.77 2.04 20.06; H107 10.28 1.62 21.57; H108 8.57 2.04 21.77; H109 9.63 3.09 20.82; P110 12.91 1.08 19.31; C111 12.91 2.61 20.31; C112 12.51 -0.23 20.52; C113 14.71 0.84 19.11; H114 13.37 3.40 19.71; H115 11.90 2.93 20.56; H116 13.49 2.48 21.22; H117 13.13 -0.12 21.42; H118 12.71 -1.20 20.06; H119 11.46 -0.21 20.79; H120 15.13 1.67 18.55; H121 14.91 -0.09 18.58; H122 15.18 0.80 20.10"}, {"state": "PMe₃", "formula": "PC₃H₉", "bader_charges_e": {"P1": 1.6}}, {"state": "the surface without its La atom and 3 Cl", "formula": "La₂₃Cl₆₉", "other_starts_relaxed_by_dft_lie_higher_by_eV": [0.01, 0.19, 0.56], "bonded_neighbours_Å": {"Cl55": "La13 2.77, La14 2.88", "Cl73": "La21 2.77, La20 2.88", "Cl63": "La17 2.80, La16 2.80", "Cl85": "La20 2.76, La16 2.98", "Cl81": "La14 2.76, La17 2.98", "La14": "Cl81 2.76, Cl54 2.85, Cl55 2.88, Cl59 2.89, Cl82 2.90, Cl56 2.90, Cl76 2.94", "La20": "Cl85 2.76, Cl61 2.85, Cl73 2.88, Cl84 2.89, Cl68 2.89, Cl70 2.90, Cl69 2.93", "La16": "9 Cl at 2.80 to 3.09"}, "gap_eV": {"r²SCAN+rVV10": 4.16, "HSE06-D3(BJ)": 5.48}, "dipole_e_Å": 0.16, "positions_Å": "La14 18.58 9.74 15.98; La16 22.20 16.32 14.21; La20 18.58 18.67 15.98; Cl55 17.50 12.23 15.02; Cl63 20.38 14.20 14.05; Cl73 17.50 16.18 15.02; Cl81 20.50 11.62 16.61; Cl85 20.50 16.79 16.61"}, {"state": "LaCl₃(PMe₃)₂", "formula": "LaP₂C₆H₁₈Cl₃", "other_starts_relaxed_by_dft_lie_higher_by_eV": [0.12], "bonded_neighbours_Å": {"La1": "Cl4 2.63, Cl2 2.67, Cl3 2.67, P18 3.09, P5 3.09"}, "bader_charges_e": {"La1": 2.0, "Cl2": -0.73, "Cl3": -0.73, "Cl4": -0.74, "P5": 1.62, "P18": 1.63}, "homo_lumo_gap_eV": {"r²SCAN+rVV10": 4.53, "HSE06-D3(BJ)": 5.55}, "positions_Å": "La1 10.73 8.73 9.82; Cl2 9.52 8.37 7.48; Cl3 12.31 10.83 10.27; Cl4 10.36 6.98 11.74; P5 13.09 8.24 7.89; C6 14.81 8.31 8.50; C7 13.10 6.79 6.78; C8 13.04 9.64 6.72; H9 15.53 8.32 7.68; H10 15.02 7.45 9.14; H11 14.93 9.21 9.11; H12 13.88 6.87 6.03; H13 12.13 6.73 6.29; H14 13.24 5.88 7.36; H15 12.08 9.64 6.21; H16 13.14 10.57 7.27; H17 13.84 9.56 5.98; P18 8.76 11.10 9.69; C19 9.31 12.10 8.27; C20 7.00 10.81 9.32; C21 8.72 12.33 11.04; H22 9.28 11.48 7.37; H23 10.34 12.42 8.43; H24 8.67 12.97 8.13; H25 6.48 11.75 9.12; H26 6.52 10.32 10.17; H27 6.93 10.16 8.45; H28 8.12 13.21 10.76; H29 9.74 12.65 11.26; H30 8.29 11.89 11.94"}, {"state": "LaCl₃", "formula": "LaCl₃", "bonded_neighbours_Å": {"La1": "Cl3 2.58, Cl4 2.58, Cl2 2.58"}, "bader_charges_e": {"La1": 2.07, "Cl4": -0.69}}]}, "run_times": ["r²SCAN+rVV10 relaxation in our DFT code, with the learned potential PET-MAD choosing the steps, 15 runs (92 to 122 atoms): 38 to 360 s each on 16 vCPUs (AMD EPYC, AMD EPYC 9755, Intel Xeon).", "r²SCAN+rVV10 single point in our DFT code, with a search for lower electronic states, 15 runs (92 to 122 atoms): 76 to 564 s each on 16 vCPUs (AMD EPYC, AMD EPYC 9755, Intel Xeon).", "search for low forms with the learned potential PET-MAD and D3(BJ), 7 runs (92 to 122 atoms): 737 to 2,579 s each on 16 vCPUs (AMD EPYC, Intel Xeon).", "search for low forms with the learned potential PET-MAD and D3(BJ) (96 atoms): 1,406 s on 32 vCPUs (AMD EPYC).", "rev-vdW-DF2 single point in our DFT code, with a search for lower electronic states, 5 runs (92 to 122 atoms): 58 to 247 s each on 16 vCPUs (AMD EPYC, AMD EPYC 9755, Intel Xeon).", "RPBE single point in our DFT code, with a search for lower electronic states, 5 runs (92 to 122 atoms): 40 to 190 s each on 16 vCPUs (AMD EPYC, AMD EPYC 9755).", "HSE06-D3(BJ) single point in our DFT code, with a search for lower electronic states, 3 runs (92 to 96 atoms): 18 to 22 s each on one H200.", "ωB97M-V single point in our DFT code, with a search for lower electronic states, 3 runs (96 to 122 atoms): 46 to 60 s each on one H100.", "HSE06-D3(BJ) single point in our DFT code, with a search for lower electronic states (109 atoms): 386 s on 16 vCPUs (AMD EPYC).", "a run of our DFT code that needed more memory (109 atoms): 277 s on 16 vCPUs (AMD EPYC).", "HSE06-D3(BJ) single point in our DFT code, with a search for lower electronic states (122 atoms): 22 s on one H100.", "search for a molecule's low forms with the learned potential OrbMol-v2, 3 runs (4 to 30 atoms): 12 to 92 s each on 8 vCPUs (AMD EPYC).", "r²SCAN+rVV10 relaxation of a molecule in our DFT code, with the learned potential OrbMol-v2 choosing the steps, 4 runs (4 to 30 atoms): 17 to 63 s each on 16 vCPUs (AMD EPYC).", "r²SCAN+rVV10 single point of a molecule in our DFT code, with a search for lower electronic states, 2 runs (4 to 13 atoms): 38 s each on 8 vCPUs (AMD EPYC).", "rev-vdW-DF2 single point of a molecule in our DFT code, with a search for lower electronic states, 2 runs (4 to 13 atoms): 22 to 26 s each on 8 vCPUs (AMD EPYC).", "RPBE single point of a molecule in our DFT code, with a search for lower electronic states, 2 runs (4 to 13 atoms): 13 s each on 8 vCPUs (AMD EPYC).", "HSE06-D3(BJ) single point of a molecule in our DFT code, with a search for lower electronic states, 2 runs (4 to 13 atoms): 31 to 32 s each on 8 vCPUs (AMD EPYC).", "ωB97M-V single point of a molecule in our DFT code, with a search for lower electronic states, 2 runs (4 to 13 atoms): 78 to 83 s each on 8 vCPUs (AMD EPYC).", "ωB97M-V single point in our DFT code, with a search for lower electronic states, 2 runs (92 atoms): 45 to 48 s each on one H200.", "r²SCAN+rVV10 single point of a molecule in our DFT code, with a search for lower electronic states, 2 runs (30 atoms): 60 to 73 s each on 16 vCPUs (AMD EPYC).", "rev-vdW-DF2 single point of a molecule in our DFT code, with a search for lower electronic states (30 atoms): 34 s on 16 vCPUs (AMD EPYC).", "RPBE single point of a molecule in our DFT code, with a search for lower electronic states (30 atoms): 24 s on 16 vCPUs (AMD EPYC).", "HSE06-D3(BJ) single point of a molecule in our DFT code, with a search for lower electronic states (30 atoms): 19 s on one H200.", "ωB97M-V single point of a molecule in our DFT code, with a search for lower electronic states (30 atoms): 45 s on one H100.", "r²SCAN+rVV10 single point of the bulk crystal in our DFT code, with a search for lower electronic states (8 atoms): 7 s on 16 vCPUs (AMD EPYC).", "rev-vdW-DF2 single point of the bulk crystal in our DFT code, with a search for lower electronic states (8 atoms): 5 s on 16 vCPUs (AMD EPYC).", "RPBE single point of the bulk crystal in our DFT code, with a search for lower electronic states (8 atoms): 5 s on 16 vCPUs (AMD EPYC).", "HSE06-D3(BJ) single point of the bulk crystal in our DFT code, with a search for lower electronic states (8 atoms): 97 s on 16 vCPUs (AMD EPYC).", "ωB97M-V single point of the bulk crystal in our DFT code, with a search for lower electronic states (8 atoms): 18 s on one H200."]}